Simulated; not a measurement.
{"film": "amorphous In–Ga–Zn oxide (In:Ga:Zn = 3:2:1)", "defect": "one H in an oxygen vacancy", "method": "Plane-wave PAW DFT in VASP 6.6.1, with the potentials In_d, Ga_d_GW, Zn, O and H, at 450 eV, in a periodic amorphous cell of about 72 metal atoms, made self-consistent at the one k-point (¼, ¼, ¼). Each run begins with a rough one in PBEsol, which in a charged cell gives a BRMIX warning, as it starts from neutral atoms. Every run is a single point at a structure that r²SCAN relaxed in our DFT code, in a cell that a learned potential had quenched. A defect's structure is a minimum from a search about one site. It needn't be the lowest there, nor its charge the stable one. The cell has one defect for about 100 O, and a uniform background cancels any charge. Its O are matched to the perfect film's by the least movement, which also names any vacant site, and a distance from the defect is from the nearest of that site and its H. r²SCAN and LAK are meta-GGAs, and HSE06 is a screened hybrid. A hyperfine coupling, as ESR or ENDOR sees it, is between the cell's one unpaired electron and a nucleus, with the atoms at rest, scalar relativity and no spin–orbit coupling. It has an isotropic (Fermi contact) part and a dipolar one, and its principal values include both. The core's polarisation is included for O, and left out for the metals. The nuclear g-factors are 5.586 for ¹H, −0.758 for ¹⁷O, 1.231 for ¹¹⁵In, 1.344 for ⁶⁹Ga and 0.350 for ⁶⁷Zn, from PySCF's table. An atom's spin is that within its own sphere, so the atoms' spins add up to less than one, and H's small sphere holds only about 37% of a neutral H atom's. The spread is the share of the atoms over which the spin lies, by the participation ratio of their spins' sizes. The pattern's standard deviation is that in field of all the ESR lines together, resolved splittings included, from the couplings of all the cell's In, Ga and H, taken as those isotopes, over all directions, at a g of 2 and in a much greater field. It isn't one line's width, and where one nucleus gives most of it, ESR may see separate lines. In, Ga and Zn count as bonded to O within 2.65, 2.35 and 2.5 Å, and to H within 2.45, 2.2 and 2.25, and H to O within 1.3.", "film's_making": "The film is modelled by 8 cubic, periodic and stoichiometric cells of 174 atoms, with no surface and no hydrogen of their own. A learned potential cooled each from a melt, at 10 K/ps from 1,900 to 700 K, at no pressure. r²SCAN relaxed the cells to zero pressure, though a cube keeps a shear stress of about 1 GPa, and aged them: it put a vacancy (neutral, and +2) or a proton at each O, or a hydride beside each metal atom, relaxed, undid that and relaxed again, and kept any form that was over 0.04 eV lower with no O–O or metal–metal bond. A wider search can still find lower ones. A sputtered or ALD film isn't made so, and its structure may differ.", "known_errors": "Such a form is almost never the stable one, and many sites have none. Of about 2,100, 99% lay over the mean of the two neighbouring charges in HSE06, and a neutral H atom by 1.7 to 3.2 eV. In eight small radicals in r²SCAN, each element's largest principal values were on average within 3% of those of PySCF with all electrons. In another, whose spin lies in a p orbital of O, r²SCAN's isotropic part there was 50% too large, and HSE06's 4%. At a Zn with spin in its d shell, the core's term that is left out can exceed the isotropic coupling. In six defects' cells in r²SCAN, four k-points moved the largest isotropic coupling by at most 3%, though in three the gap closed, so a larger cell, which wasn't tried, might not hold the electron so. LAK's and HSE06's values are at r²SCAN's structure, and would differ at their own. No second code has repeated a film.", "lab_check": "Against the largest principal values at ten nuclei, of interstitial Zn in ZnSe, H in CaF₂, muonium in MgO and the radicals ZnH, GaO and InO, HSE06's median miss was 5%, with eight within 30%, which passes our bars of 15% and three quarters. r²SCAN's was 5%, and LAK's 6%. But the only Ga and In among them, in GaO and InO, were 46 and 68% too small in HSE06, 30 and 44% in r²SCAN, and 10 and 12% in LAK. We found no measured coupling of a vacancy, or in a film.", "series": "Hyperfine couplings: single H atoms in oxygen vacancies in amorphous In–Ga–Zn oxide (In:Ga:Zn = 3:2:1)", "cell": {"name": "cell 6, site 118", "atoms_with_no_defect": "In36 Ga24 Zn12 O102", "side_Å": 13.09, "film's_density_g/cm³": 6.15}, "charge": "0", "hydrogen_is": "H on metal", "metals_about_the_vacant_site_in_the_perfect_film": "GaZn3", "atoms_within_4_Å_of_the_defect_or_described_below,_by_their_numbers_in_this_cell,_xyz_in_Å": "the vacant site: 0.50 -0.05 3.41; H 173: 0.00 0.00 0.00; Ga 54: 1.45 -0.56 -0.23; Zn 60: 1.02 1.13 2.34; Ga 39: 2.08 -0.35 4.28; Zn 69: -1.73 -0.28 -0.80; Zn 62: -1.02 -1.22 2.69; O 73: -1.39 -0.18 4.41; O 133: -2.07 -0.37 1.22; O 113: 2.33 0.46 1.12; O 158: 1.78 -0.01 -2.00; O 120: -0.54 1.99 1.78; O 92: 0.33 -2.25 1.77; O 79: -1.00 -2.02 -1.59; O 87: -1.10 0.70 -2.47; O 172: 1.40 -0.62 6.02; O 99: 1.76 -2.35 -0.55; O 109: 2.81 -1.94 3.84; Ga 40: -2.26 1.46 1.54; O 163: 1.56 2.94 3.17; O 125: 3.14 1.10 4.88; In 8: -0.72 -0.78 6.33; In 32: -0.15 -3.37 -0.08; In 13: -0.15 -1.05 -3.29; Ga 36: -2.28 1.52 4.80; In 19: 0.85 1.75 -2.94; O 142: -3.02 1.96 -0.08; In 14: 1.74 -3.44 2.82; Ga 38: 2.34 2.81 4.81; O 117: 1.52 3.04 -1.52; O 167: -1.20 3.10 4.78; O 159: -3.57 -1.20 -0.82; O 156: -2.44 -2.63 2.82; In 26: 4.43 -3.00 4.83", "about_this_form": ["A wider search in r²SCAN has since found a lower form at this site and charge."], "electrons": "one more than O²⁻, OH⁻, H⁻ and H₂ need", "energy_over_the_mean_of_the_two_neighbouring_charges'_forms_in_HSE06_in_dft,_which_is_positive_if_this_form_is_never_the_stable_one_eV": 1.57, "spin's_spread": {"r²SCAN": 0.042, "LAK": 0.041, "HSE06": 0.037}, "atom_with_the_most_spin_in_its_sphere": {"r²SCAN": "Ga 39", "LAK": "Ga 39", "HSE06": "Ga 39"}, "nuclei,_which_are_any_H_and_the_atoms_with_the_most_spin_or_contact_density": [{"nucleus": "¹H of atom 173", "neighbours_(and_how_many_O_each_metal_has)": "Ga at 1.57 Å (3 O), Zn at 1.93 Å (4 O); nearest O at 2.43 and 2.63 Å", "spin_in_s,_p_and_d": {"r²SCAN": "0.001 0.000 0.000", "LAK": "0.001 0.000 0.000", "HSE06": "0.001 0.000 0.000"}, "isotropic_coupling_MHz": {"r²SCAN": 4.7, "LAK": 3.5, "HSE06": 3.7}, "principal_values_MHz": {"r²SCAN": [3.6, 3.9, 6.7], "LAK": [2.4, 2.6, 5.6], "HSE06": [2.5, 2.8, 5.8]}}, {"nucleus": "⁶⁹Ga of atom 39", "neighbours": "O at 1.80, 1.89 and 1.90 Å; nearest metal Zn at 2.66 Å", "from_the_defect_Å": 1.83, "in_the_perfect_film": "O at 1.80, 1.80, 1.89 and 1.89 Å; nearest metal Zn at 3.16 Å", "moved_from_there_Å": 0.14, "spin_in_s,_p_and_d": {"r²SCAN": "0.084 0.112 0.010", "LAK": "0.089 0.113 0.009", "HSE06": "0.091 0.119 0.012"}, "isotropic_coupling_MHz": {"r²SCAN": 1606, "LAK": 1687, "HSE06": 1695}, "principal_values_MHz": {"r²SCAN": [1530, 1535, 1752], "LAK": [1607, 1611, 1843], "HSE06": [1616, 1620, 1850]}}, {"nucleus": "⁶⁷Zn of atom 60", "neighbours": "O at 1.87, 1.91 and 2.06 Å; nearest metal Ga at 2.66 Å", "from_the_defect_Å": 1.68, "in_the_perfect_film": "O at 1.90, 1.93, 1.96, 2.17 and 2.33 Å; nearest metal Zn at 2.79 Å", "moved_from_there_Å": 0.54, "spin_in_s,_p_and_d": {"r²SCAN": "0.033 0.048 0.022", "LAK": "0.034 0.050 0.020", "HSE06": "0.036 0.050 0.018"}, "isotropic_coupling_MHz": {"r²SCAN": 146, "LAK": 142, "HSE06": 153}, "principal_values_MHz": {"r²SCAN": [132, 139, 167], "LAK": [128, 134, 163], "HSE06": [140, 145, 174]}}, {"nucleus": "¹⁷O of atom 125", "neighbours_(and_how_many_O_each_metal_has)": "Ga at 1.90 Å (3 O), Ga at 1.90 Å (4 O), In at 2.18 Å (5 O), In at 2.53 Å (6 O)", "from_the_defect_Å": 3.23, "in_the_perfect_film": "Ga at 1.87 Å (4 O), Ga at 1.89 Å (4 O), In at 2.17 Å (5 O), In at 2.59 Å (6 O)", "moved_from_there_Å": 0.16, "spin_in_s,_p_and_d": {"r²SCAN": "0.004 0.062 0.000", "LAK": "0.004 0.063 0.000", "HSE06": "0.004 0.061 0.000"}, "isotropic_coupling_MHz": {"r²SCAN": -35.4, "LAK": -38.8, "HSE06": -35.5}, "principal_values_MHz": {"r²SCAN": [-22.8, -22.8, -60.6], "LAK": [-26.6, -26.8, -63.0], "HSE06": [-22.8, -23.1, -60.5]}}, {"nucleus": "¹⁷O of atom 113", "neighbours_(and_how_many_O_each_metal_has)": "Ga at 1.85 Å (4 O), Ga at 1.90 Å (3 O), Zn at 1.91 Å (3 O)", "from_the_defect_Å": 2.63, "in_the_perfect_film": "Ga at 1.82 Å (4 O), Ga at 1.88 Å (4 O), Zn at 1.96 Å (5 O)", "moved_from_there_Å": 0.19, "spin_in_s,_p_and_d": {"r²SCAN": "0.005 0.061 0.000", "LAK": "0.005 0.061 0.000", "HSE06": "0.005 0.057 0.000"}, "isotropic_coupling_MHz": {"r²SCAN": -41.6, "LAK": -45.0, "HSE06": -40.3}, "principal_values_MHz": {"r²SCAN": [-29.5, -29.6, -65.7], "LAK": [-33.7, -33.8, -67.6], "HSE06": [-28.7, -28.9, -63.2]}}, {"nucleus": "¹¹⁵In of atom 26", "neighbours": "O at 2.13, 2.15, 2.16, 2.17, 2.18 and 2.42 Å; nearest metal Ga at 2.86 Å", "from_the_defect_Å": 5.12, "in_the_perfect_film": "O at 2.14, 2.14, 2.16, 2.16, 2.22 and 2.34 Å; nearest metal Ga at 2.84 Å", "moved_from_there_Å": 0.04, "spin_in_s,_p_and_d": {"r²SCAN": "0.002 0.002 0.002", "LAK": "0.002 0.003 0.002", "HSE06": "0.002 0.002 0.002"}, "isotropic_coupling_MHz": {"r²SCAN": 47.2, "LAK": 43.6, "HSE06": 42.2}, "principal_values_MHz": {"r²SCAN": [43.4, 43.8, 54.3], "LAK": [39.6, 40.1, 51.1], "HSE06": [38.5, 38.9, 49.3]}}, {"nucleus": "⁶⁷Zn of atom 62", "neighbours": "O at 1.92, 2.00, 2.01 and 2.05 Å; nearest metal Ga at 2.99 Å", "from_the_defect_Å": 2.05, "in_the_perfect_film": "O at 1.90, 1.94, 1.95 and 2.09 Å; nearest metal Zn at 2.79 Å", "moved_from_there_Å": 0.47, "spin_in_s,_p_and_d": {"r²SCAN": "-0.002 -0.001 0.006", "LAK": "-0.003 -0.002 0.006", "HSE06": "-0.002 -0.001 0.005"}, "isotropic_coupling_MHz": {"r²SCAN": -9.5, "LAK": -10.4, "HSE06": -7.8}, "principal_values_MHz": {"r²SCAN": [-8.6, -9.0, -10.9], "LAK": [-9.5, -9.8, -11.8], "HSE06": [-7.0, -7.5, -9.0]}}], "ESR_pattern's_standard_deviation_mT": {"whole": {"r²SCAN": 64.7, "LAK": 67.9, "HSE06": 68.2}, "without_the_nucleus_that_adds_most": {"r²SCAN": 7.4, "LAK": 6.8, "HSE06": 6.4}}, "run_times": ["r²SCAN single point with spin, and hyperfine couplings, in VASP (174 atoms): 2,974 s on 16 vCPUs (Intel Xeon).", "LAK single point with spin, and hyperfine couplings, in VASP (174 atoms): 1,507 s on 16 vCPUs (Intel Xeon).", "HSE06 single point with spin, and hyperfine couplings, in VASP (174 atoms): 4,167 s on 32 vCPUs (AMD EPYC)."]}